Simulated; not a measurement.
{"formula": "K2Ni2Se5", "space_group": "C2/c", "property": "relaxed structure and formation energy", "method": {"name": "r²SCAN+rVV10", "program": "dft", "known_error": "On compounds with a large volume per atom in our tests, it missed measured formation enthalpies by 0.06 eV per atom and volumes by 1.7% on average. Its competing phases and elements may have used any of our builds. Put on one zero, their energies agreed within 0.13 meV per atom in nine of ten, but about one magnetic run in fifty ended in another state."}, "notes": ["A learned potential took the relaxation's first steps, and DFT finished it. No distortion of lower symmetry was looked for, except any that an order of spins or orbitals brings, so the crystal may be unstable against one.", "The hull is built from a list of measured and predicted phases of these elements, in the same method. Most of those were relaxed by a learned potential and then loosely by DFT, which in a few left the potential's cell as it was.", "In our tests the cohesive energies of 22 transition metals missed by 0.4 eV per atom on average, and a compound carries its elements' errors in proportion.", "The states at the Fermi level are averaged over about 0.1 eV.", "A label such as Se1 counts that element's sites, in the structure's order.", "The formation energy is relative to bcc K, ferromagnetic fcc Ni and trigonal Se.", "Our list of phases has no other structure of this formula, so none was compared.", "Without a U, r²SCAN+rVV10 can turn an insulating sulfide or selenide with moments into a metal, as r²SCAN did GaV₄S₈ in our tests, though most such metals had no gap in HSE06 either."], "caution": "Some of these results are doubtful; see the notes after them.", "values": {"formation_energy_eV_per_atom": -0.611, "energy_above_hull_meV_per_atom": 96, "cohesive_energy_eV_per_atom": 3.41, "band_gap_eV": 0.0, "states_at_fermi_level_per_eV_per_atom": 0.41, "unenhanced_sommerfeld_coefficient_mJ_per_K2_per_mol_of_atoms": 0.98, "density_g_per_cm3": 4.57, "volume_Å3_per_atom": 23.83, "magnetic_order": "antiferromagnetic", "kind_of_order_is_decided_in_this_method": true, "net_moment_μB_per_formula_unit": 0.0, "dimensions_of_bonding": 3, "is_polar": false, "nearest_neighbours_Å": {"Ni–Se": 2.3, "K–Se": 3.24}, "neighbours": {"K": "9 Se at 3.24 to 3.67 Å and 1 Ni at 3.46 Å", "Ni": "5 Se at 2.30 to 2.42 Å [distorted NiSe₅ trigonal bipyramid]", "Se1": "2 Ni at 2.42 Å (114° apart) and 4 K (2 at 3.32 and 2 at 3.67 Å)", "Se2": "2 Ni at 2.30 and 2.38 Å (104° apart) and 4 K at 3.24 to 3.42 Å", "Se3": "2 Ni at 2.30 and 2.35 Å (92° apart) and 3 K (2 at 3.24 and 1 at 3.57 Å)"}, "shortest_distances_of_other_pairs_Å": {"Ni–Ni": 3.34}, "lowest_mixture_of_other_formulas": [{"formula": "K2Se3", "space_group": "Cmc2_1", "share_of_atoms": 0.432, "formation_energy_eV_per_atom": -0.957, "structure_is_from": "the Materials Project"}, {"formula": "Ni3Se4", "space_group": "Fd-3m", "share_of_atoms": 0.346, "formation_energy_eV_per_atom": -0.378, "structure_is_from": "the Materials Project"}, {"formula": "K2Ni3Se4", "space_group": "Fddd", "share_of_atoms": 0.222, "formation_energy_eV_per_atom": -0.733, "structure_is_from": "the Materials Project"}], "energy_above_that_mixture_meV_per_atom": 96}, "structure": {"cell": {"a": 10.44, "b": 8.004, "c": 11.022, "beta": 111.34}, "sites": [["K", "8f", 0.2383, 0.1808, 0.3214], ["Ni", "8f", 0.0942, 0.3375, 0.9469], ["Se", "4e", 0, 0.8263, 0.25], ["Se", "8f", -0.0013, 0.4016, 0.3905], ["Se", "8f", 0.1808, 0.0776, 0.0216]], "relaxed_in": "r²SCAN+rVV10", "before_relaxation": {"source": "a calculated one from the Open Quantum Materials Database", "space_group": "C2/c", "cell": {"a": 10.551, "b": 8.287, "c": 10.95, "beta": 109.61}, "sites": [["K", "8f", 0.2392, 0.1775, 0.318], ["Ni", "8f", 0.0949, 0.3399, 0.946], ["Se", "4e", 0, 0.8202, 0.25], ["Se", "8f", 0.0027, 0.4061, 0.3859], ["Se", "8f", 0.1776, 0.0848, 0.0126]]}}, "notes_on_the_results": {"notes": ["Through its 5 Se, Ni shares edges with 2 Ni, and a corner with 1 Ni (Ni–Se–Ni 114°). That count leaves out K.", "DFT often gives a metal weak moments that the real one lacks, so this one's may not be real."]}, "run_times": {"relaxation_and_ground_state": ["The learned potential PET-OMat, first guess at the structure, which DFT may not use (18 atoms): 8 s on 4 vCPUs (AMD EPYC).", "r²SCAN+rVV10 single point, 13 runs: from 7 s (18 atoms, 96 k-points, light settings) to 70 s (18 atoms, 96 k-points, spin-polarised, light settings) on 16 vCPUs, summing to 6.7 min.", "r²SCAN+rVV10 relaxation, 2 runs (18 atoms, 96 k-points, spin-polarised): 45 s (7 steps) and 59 s (6 steps) on 16 vCPUs (AMD EPYC).", "r²SCAN+rVV10 single point with band energies (18 atoms, 192 k-points, bands at 150 k-points, spin-polarised): 83 s on 16 vCPUs (AMD EPYC).", "Together these used 2.6 vCPU-hours."]}}